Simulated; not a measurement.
{"formula": "RbMgMoCl6", "space_group": "P312", "property": "effective masses", "method": {"name": "r²SCAN+U+rVV10 without spin–orbit coupling or phonons, as the bare bands' conductivity masses, averaged over each edge's carriers at 300 K", "program": "The DFT code and BoltzTraP2 26.3.1"}, "notes": ["A carrier's mass is the harmonic mean over directions.", "The distance to the next band is the least at one k-point, among the states within 0.1 eV of the edge.", "A density-of-states mass is that of one band with both spins which would hold as many carriers.", "The moments are held in their order, which a real crystal may have lost at 300 K. Another order, even of nearly the same energy, can halve or double a heavy mass.", "These masses can depend strongly on the U, and with the same U two codes differed by a quarter in one of our tests. Real carriers in such a crystal may hop as small polarons, which are left out.", "Coordinates of k are in the reciprocal axes of the conventional cell.", "The remaining notes are on the crystal's structure and ground state.", "r²SCAN+U+rVV10 can choose the wrong magnetic order, or give one to a crystal that really has none."], "caution": "Some of these results are doubtful; see the notes after them.", "structure": {"cell": {"a": 6.407, "c": 7.309}, "sites": [["Rb", "1a", 0, 0, 0], ["Mg", "1d", "1/3", "2/3", 0.5], ["Mo", "1f", "2/3", "1/3", 0.5], ["Cl", "6l", 0.3644, 0.0028, 0.6929]], "relaxed_in": "r²SCAN+U+rVV10 (U = 2.7 eV on Mo)", "starting_structure": "a calculated one from the Alexandria database"}, "values": {"electron_mass_mₑ": 6.9, "electron_masses_by_direction_mₑ": {"in the ab plane": 9.2, "along c": 4.6}, "electron_density_of_states_mass_mₑ": 6.2, "effective_density_of_conduction_states_at_300_K_per_cm3": 3.9e+20, "conduction_bottom_at": "near k = (0.66, −0.33, 0.35)", "distance_to_the_next_conduction_band_of_its_spin_eV": 0.03, "distance_to_the_conduction_bottom_of_the_other_spin_eV": 0.37, "hole_mass_mₑ": 9.0, "hole_masses_by_direction_mₑ": {"in the ab plane": 9.0, "along c": 9.1}, "hole_density_of_states_mass_mₑ": 6.6, "effective_density_of_valence_states_at_300_K_per_cm3": 4.2e+20, "valence_top_at": "M", "distance_to_the_next_valence_band_of_its_spin_eV": 0.01, "distance_to_the_valence_top_of_the_other_spin_eV": 1.01}, "ground_state": {"method": "r²SCAN+U+rVV10", "program": "dft", "energy_above_hull_meV_per_atom": 14, "magnetic_order": "ferromagnetic", "kind_of_order_is_decided_in_this_method": false}, "notes_on_the_results": {"notes": ["HSE06 puts the conduction bottom near k = (0.33, 0.33, 0.33), so the electrons' masses may differ from these.", "The remaining notes are on the crystal's structure and ground state.", "The magnetic order is undecided, since the lowest states are too close to rank with confidence.", "The gap depends on the order: in r²SCAN+U+rVV10 and on the same k-points, another state, with opposed spins and no net moment, has a gap that is 0.09 eV wider.", "The gap in r²SCAN+U+rVV10 may be too narrow, but a U on Mo or W can also open a gap in a crystal that is really a metal."], "on_the_method": {"known_error": "We have no test on magnets or on bands as narrow as its electrons' and holes', whose masses depend strongly on the functional and the U, and whose real carriers often hop as small polarons."}}, "run_times": {"this_property": ["r²SCAN+U+rVV10 single point with band energies, 5 runs (9 atoms, 192 k-points, spin-polarised): from 9 s (bands at 1 k-point) to 40 s (bands at 320 k-points) on 16 vCPUs (Intel Xeon), summing to 2.2 min.", "BoltzTraP2, band interpolation and Boltzmann transport (9 atoms, 7 bands, 166 irreducible k-points): 4 s on 4 vCPUs (Intel Xeon).", "Together these used 36 vCPU-minutes."]}}